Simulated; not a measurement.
{"formula": "SrHg4F12", "space_group": "Im-3", "property": "relaxed structure and formation energy", "method": {"name": "r²SCAN", "program": "dft", "known_error": "On oxides and halides in our tests, it missed measured formation enthalpies by 0.07 eV per atom and volumes by 1% on average. Its competing phases and elements may have used any of our builds. Put on one zero, their energies agreed within 0.13 meV per atom in nine of ten, but about one magnetic run in fifty ended in another state."}, "notes": ["A learned potential took the relaxation's first steps, and DFT finished it. No distortion of lower symmetry was looked for, except any that an order of spins or orbitals brings, so the crystal may be unstable against one.", "The values with spin–orbit coupling rest on a further run, with no atom moved and the spins started along c. All the others leave it out.", "The hull is built from a list of measured and predicted phases of these elements, in the same method. Most of those were relaxed by a learned potential and then loosely by DFT, which in a few left the potential's cell as it was.", "The states at the Fermi level are averaged over about 0.1 eV.", "The formation energy is relative to fcc Sr (ferromagnetic in r²SCAN, unlike the real metal; the moments lower that metal by about 8 meV per Sr atom), solid Hg and F₂ molecules.", "Our list of phases has no other structure of this formula, so none was compared.", "Without a U, r²SCAN can turn an insulating oxide or halide with moments into a metal.", "r²SCAN can give a metal moments that are too large, or that the real one lacks, and can choose the wrong order."], "caution": "Some of these results are doubtful; see the notes after them.", "structure": {"cell": {"a": 8.604}, "sites": [["Sr", "2a", 0, 0, 0], ["Hg", "8c", 0.25, 0.25, 0.25], ["F", "24g", 0, 0.1923, 0.2504]], "relaxed_in": "r²SCAN", "before_relaxation": {"source": "a calculated one from the Alexandria database", "space_group": "Im-3", "cell": {"a": 8.712}, "sites": [["Sr", "2a", 0, 0, 0], ["Hg", "8c", 0.25, 0.25, 0.25], ["F", "24g", 0, 0.1871, 0.2546]]}}, "values": {"formation_energy_eV_per_atom": -1.861, "energy_above_hull_meV_per_atom": 55, "cohesive_energy_eV_per_atom": 2.7, "band_gap_eV": 0.0, "states_at_fermi_level_per_eV_per_atom": 0.32, "unenhanced_sommerfeld_coefficient_mJ_per_K2_per_mol_of_atoms": 0.75, "density_g_per_cm3": 5.83, "volume_Å3_per_atom": 18.73, "magnetic_order": "ferromagnetic", "kind_of_order_is_decided_in_this_method": false, "net_moment_μB_per_formula_unit": 0.52, "formation_energy_with_spin_orbit_eV_per_atom": -1.861, "band_gap_with_spin_orbit_eV": 0.0, "dimensions_of_bonding": 3, "is_polar": false, "nearest_neighbours_Å": {"Hg–F": 2.21, "Sr–F": 2.72}, "neighbours": {"Sr": "12 F at 2.72 Å", "Hg": "6 F at 2.21 Å [HgF₆ octahedron, angles 77 to 103°]", "F": "2 Hg at 2.21 Å (154° apart) and 1 Sr at 2.72 Å"}, "shortest_distances_of_other_pairs_Å": {"Sr–Hg": 3.73}, "lowest_mixture_of_other_formulas": [{"formula": "HgF2", "space_group": "Fm-3m", "share_of_atoms": 0.529, "formation_energy_eV_per_atom": -1.614, "structure_is_from": "the Materials Project"}, {"formula": "HgF4", "space_group": "P2_1/c", "share_of_atoms": 0.294, "formation_energy_eV_per_atom": -1.067, "structure_is_from": "our own calculations"}, {"formula": "SrF2", "space_group": "Fm-3m", "share_of_atoms": 0.176, "formation_energy_eV_per_atom": -4.24, "structure_is_from": "the Materials Project"}], "energy_above_that_mixture_meV_per_atom": 55}, "notes_on_the_results": {"notes": ["Through its 12 F, Sr shares faces with 8 Hg. Through its 6 F, Hg shares faces with 2 Sr, and corners with 6 Hg (Hg–F–Hg 154°).", "The relaxed crystal is itself among the listed phases, one from Alexandria.", "The magnetic order is undecided, since the lowest states are too close to rank with confidence.", "Its Fermi level lies about 0.4 eV below a gap of about 1.9 eV, with 2 holes between them for every 17 atoms.", "Its states at the Fermi level have no value with spin–orbit coupling, since the ground state and the further runs with it and without it don't all have the same net moment, which may or may not be the coupling's doing."]}, "run_times": {"relaxation_and_ground_state": ["The learned potential PET-MAD, first guess at the structure, which DFT may not use (17 atoms): 15 s on 4 vCPUs (AMD EPYC).", "r²SCAN single point, 6 runs (17 atoms): from 11 s (4×4×4 k-mesh, light settings) to 24 s (256 k-points) on 4 vCPUs (Intel Xeon), summing to 94 s.", "r²SCAN single point, 5 runs (spin-polarised): from 12 s (34 atoms, 32 k-points, light settings) to 18 s (17 atoms, 256 k-points) on 16 vCPUs, summing to 74 s.", "r²SCAN relaxation, 2 runs (17 atoms, 5×5×5 k-mesh, spin-polarised, 5 steps): 13 to 17 s each on 16 vCPUs (Intel Xeon).", "r²SCAN single point with band energies, 2 runs (17 atoms, 256 k-points, spin-polarised): 14 s (bands at 14 k-points) and 36 s (bands at 59 k-points) on 16 vCPUs (Intel Xeon).", "r²SCAN single point with density of states (17 atoms, 4×4×4 k-mesh, 8×8×8 k-mesh for the density of states, spin-polarised): 15 s on 16 vCPUs (Intel Xeon).", "r²SCAN+SOC single point with density of states (17 atoms, 4×4×4 k-mesh, 8×8×8 k-mesh for the density of states): 2.0 min on 16 vCPUs (Intel Xeon).", "Together these used 85 vCPU-minutes."]}}